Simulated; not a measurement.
{"formula": "LiMg4Os2H13", "space_group": "P6_3/mmc", "property": "Bader charges", "method": {"name": "r²SCAN, with Bader's analysis of the density", "program": "our DFT code", "known_error": "In our tests on over 100 crystals, our DFT code's and VASP's mean charges of an element differed by 0.01 e in the median, and by about 0.3 e at most, in perchlorates, where our DFT code's match a calculation with all the electrons."}, "notes": ["Sites are numbered by element in the order of the structure's list, and are given only where an element's atoms differ by 0.05 e or more.", "A Bader charge is not an oxidation state: in a salt it's usually smaller, and in an alloy it also counts how the atoms share the space.", "Our own script averages the atoms' charges, and gives any maximum of the density on a bond between two like atoms of a non-metal or metalloid to those atoms.", "The values leave out spin–orbit coupling.", "The remaining notes are on the crystal's structure and ground state.", "The gap in r²SCAN is typically 20 to 30% too narrow, by our tests.", "With spin–orbit coupling a gap in r²SCAN is usually too narrow, so it needn't be nearer the real one than the gap without."], "values": {"mean_charges_e": {"Li": 0.9, "Mg": 1.7, "Os": -0.47, "H": -0.52}, "charges_of_unlike_sites_e": {"H1": -0.84, "H2": -0.5, "H3": -0.48}, "mean_basin_volumes_Å3": {"Li": 3.8, "Mg": 5.7, "Os": 20.4, "H": 8.3}}, "structure": {"cell": {"a": 4.696, "c": 18.359}, "sites": [["Li", "2c", "1/3", "2/3", 0.25], ["Mg", "4e", 0, 0, 0.1493], ["Mg", "4f", "1/3", "2/3", 0.5525], ["Os", "4f", "1/3", "2/3", 0.1046], ["H", "2b", 0, 0, 0.25], ["H", "12k", 0.1648, 0.3296, 0.0514], ["H", "12k", 0.4992, 0.9984, 0.1604]], "relaxed_in": "r²SCAN", "starting_structure": "a calculated one from the Materials Project"}, "ground_state": {"method": "r²SCAN", "program": "our DFT code", "energy_above_hull_meV_per_atom": 0, "magnetic_order": "none"}, "run_times": {"this_property": ["Our DFT code, r²SCAN single point with Bader charges (40 atoms, 128 k-points): 15 s on 16 vCPUs (AMD EPYC)."]}}